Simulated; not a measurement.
{"step": "Hf(MeCp)2(NH)* → Hf(MeCp)(NH)* + (MeCp)*", "abbreviations": {"MeCp": "methylcyclopentadienyl, C6H7"}, "face": "HfN(100)", "about": "Part of a network of reactions for the thermal atomic layer deposition of HfN on itself. The slab was cut from the crystal at rev-vdW-DF2's lattice (a = 4.529 Å), and is 6.9 Å thick, with its lowest 50% of atoms held and Hf and N outermost. In rev-vdW-DF2 it had the lowest surface energy of 6 endings with the film's own formula, of 6 low-index faces that aren't polar, each in its smallest cell. In rev-vdW-DF2's tests of this slab with Cl, CO and an adatom, a finer k-mesh than the energies' moved an energy of adsorption by up to 0.02 eV (1.1%), a wider cell (where the site was the same) by 0.01 eV (0.6%), and more held layers by 0.07 eV (3.0%), where the percentages are of those energies' mean size. Its low work function can bring the program's warning of density in the vacuum, but 7.5 Å more vacuum moved the energies of NH₃, NH₂ and Br by at most 0.001 eV (0.1% of their binding). Vibrations are taken on a rigid slab, so by the reduced mass the stretch of a bond to one of its N, other than H's, can be a quarter or more too low.", "method": "Plane-wave PAW DFT in our DFT code. rev-vdW-DF2 made the structures and vibrations, from starts that learned potentials proposed, and r²SCAN+rVV10, optB88-vdW and RPBE are single points on those structures. optB88-vdW is close kin to rev-vdW-DF2, so their agreement shows little, and RPBE has no dispersion, so it binds large fragments too weakly. A star marks what is adsorbed. Each fragment is alone in its cell on a clean face, where a film that grows is crowded and rough. Energies are electronic, with no zero-point energy unless they say so. The slab is Hf60N60, with its lowest 60 atoms held, in a cell of 1.54 nm² by 25 Å, with a dipole correction. Its k-mesh is 2×2 shifted for structures and 3×3 shifted for energies, which are extrapolated from a Gaussian smearing of 0.2 eV. Each energy had a search for lower electronic states. rev-vdW-DF2's also tested for a magnet, and the other methods have spin only where it found one. Wavenumbers are with the slab held still, so by the reduced mass the stretch of a bond to one of its atoms is too low, by up to about half where that atom is much the lighter. Reactants and products are each at their lowest found, and apart, from runs that aren't among those timed here. Atoms count as bonded within 1.22 times the sum of their covalent radii plus 0.1 Å, and hollows of different stacking aren't told apart.", "search": "The learned potential PET-MAD began 32 scans, and refined the lowest, which it also tried at 24 other places. Another learned potential climbed from 32 copies of the lowest tops. DFT tried 3 of the lowest paths, and a lower one may exist. Moves between sites and conformers are taken to be faster than the step. One calculator jumped between all these structures, which is the likely cause of any warning on its trajectory's energy.", "known_errors": ["Against 15 barriers of small molecules on Ru, Rh, Ir and NiAl, derived from measurements (three are those of functionals that match molecular beams, one of them RPBE), the mean absolute error was 0.41 eV (46% of the mean size) in rev-vdW-DF2, 0.50 (55%) in r²SCAN+rVV10, 0.35 (39%) in optB88-vdW and 0.16 (18%) in RPBE. On average rev-vdW-DF2 put the 7 from the gas 0.56 eV (77%) too low, the 5 splittings on the surface 0.29 eV (31%) too low and the 3 recombinations 0.28 eV (22%) too high. In rev-vdW-DF2, 29 differences between them of over 0.2 eV (0.87 on average) were 58% off, and 86% had the right sign. So rev-vdW-DF2 missed our pass mark (0.2 eV and 25%, with differences under 50% off and 85% right in sign). RPBE met it. Trends between faces are barely tested. No measured case had a halogen, a precursor or a large ligand, or was on Mo or a silicide.", "In all 26 whole reactions that were checked against tabulated enthalpies (of metal halides, carbonyls and RuO₄), all four methods put the way from the gaseous precursor to the film too far uphill, by a mean 1.6 to 1.9 eV a molecule (47% to 57% of the mean size). Their spread doesn't show this error, and how it's shared among the steps is unknown.", "A random 162 steps were searched again on PET-MAD alone, about three times as hard and from another seed. In rev-vdW-DF2 its top was over 0.1 eV lower (about 14% of a typical barrier) in 24, and that much higher in 11. Only 10 of the lower ones were converged saddles that lead to the products, and those were at most 0.5 eV lower.", "As a test of the program alone, VASP made r²SCAN+rVV10 single points on the same structures for 1099 steps of smaller fragments without spin. Its barriers differed from our DFT code's by a mean 0.004 eV (0.6% of their mean size), and by at most 0.03."], "outcome": "The top is a saddle that was converged on DFT's forces, with a negative curvature along its mode. DFT relaxations from its two sides gave the structures before and after it. Those could stop at 0.05 eV/Å, so either may be a shelf and no true minimum.", "top_above_the_reactants_eV": {"rev-vdW-DF2": 0.24, "r²SCAN+rVV10": 0.28, "optB88-vdW": 0.18, "RPBE": -0.08, "range": "0.36 eV, 185% of their mean size (0.10 eV without RPBE)"}, "reaction_energy_eV": {"rev-vdW-DF2": -0.11, "r²SCAN+rVV10": -0.14, "optB88-vdW": -0.18, "RPBE": -0.46, "range": "0.35 eV, 157% of their mean size (0.07 eV without RPBE)", "signs": "agree"}, "rates": {"about": "By transition-state theory, at kT/h over the highest in free energy of the top and the two sides, with no tunnelling, diffusion or count of equivalent paths. Where two fragments meet, a constant is per site, and is to be multiplied by both coverages. The adsorbate's atoms vibrate harmonically on a rigid slab, with imaginary modes and those under 50 cm⁻¹ raised to that, which understates the entropy of what is loosely bound.", "°C": [200, 300, 400], "forward": {"rev-vdW-DF2_zero_point_change_to_the_top_eV": 0.03, "rev-vdW-DF2_prefactor_over_the_top_at_300_°C_per_s": "2.1e+13", "log10_rate_constant_per_s": {"rev-vdW-DF2": [10.3, 10.9, 11.3], "r²SCAN+rVV10": [10.0, 10.6, 11.0], "optB88-vdW": [11.0, 11.4, 11.7], "RPBE": [13.0, 13.1, 13.1], "range": [3.0, 2.5, 2.1], "range_without_RPBE": [1.0, 0.8, 0.7]}}, "backward": {"rev-vdW-DF2_zero_point_change_to_the_top_eV": 0.0, "rev-vdW-DF2_prefactor_over_the_top_at_300_°C_per_s": "9.3e+11", "log10_rate_constant_per_s": {"rev-vdW-DF2": [8.2, 8.9, 9.3], "r²SCAN+rVV10": [7.5, 8.3, 8.8], "optB88-vdW": [8.1, 8.8, 9.2], "RPBE": [7.2, 8.0, 8.6], "range": [1.0, 0.9, 0.7], "range_without_RPBE": [0.7, 0.6, 0.5]}}}, "in_rev-vdW-DF2": {"apart": {"Hf(MeCp)2(NH)*": "Hf to 4 Hf and 1 N; C to 1 Hf (×3); N to 1 Hf", "Hf(MeCp)(NH)*": "Hf to 4 Hf and 1 N; N to 1 Hf", "(MeCp)*": "C to 1 Hf (×2)"}, "along_the_path": {"before": {"eV_against_the_top_on_the_structures_mesh": -0.24, "parting_Hf1–C13_Å": 2.5, "bonded": "Hf to 4 Hf and 1 N; C to 1 Hf (×3); N to 1 Hf"}, "top": {"eV_against_the_top_on_the_structures_mesh": 0.0, "parting_Hf1–C13_Å": 3.11, "bonded": "Hf to 4 Hf and 1 N; C to 1 Hf (×2); N to 1 Hf"}, "after": {"eV_against_the_top_on_the_structures_mesh": -0.21, "parting_Hf1–C13_Å": 4.03, "bonded": "Hf to 4 Hf and 1 N; C to 1 Hf (×2); N to 1 Hf"}}, "at_the_top": {"bonds_to_the_slab_Å": {"Hf1–N(s)": [2.24], "Hf1–Hf(s)": [3.12, 3.12, 3.24, 3.36], "C11–Hf(s)": [2.86], "C13–Hf(s)": [2.54], "N28–Hf(s)": [2.08]}, "own_bonds_Å": {"C2–C6": 1.5, "C6–C7": 1.41, "C7–C9": 1.43, "C9–C11": 1.41, "C6–C13": 1.46, "C11–C13": 1.46, "Hf1–C19": 2.51, "C15–C19": 1.5, "Hf1–C20": 2.52, "C19–C20": 1.42, "Hf1–C22": 2.51, "C20–C22": 1.42, "Hf1–C24": 2.5, "C22–C24": 1.42, "Hf1–C26": 2.48, "C19–C26": 1.43, "C24–C26": 1.43, "Hf1–N28": 2.03}, "bader_charge_e": -0.97, "bader_charges_e": {"Hf1": 1.55, "C2": 0.0, "C6": -0.11, "C7": -0.13, "C9": -0.12, "C11": -0.17, "C13": -0.3, "C15": 0.04, "C19": -0.12, "C20": -0.15, "C22": -0.17, "C24": -0.17, "C26": -0.2, "N28": -1.42}, "work_function_eV": {"clean": 2.87, "with_it": 3.01}, "d_band_centre_of_the_bonded_atoms_when_clean_eV": 1.44, "largest_move_of_a_slab_atom_Å": 0.26, "wavenumbers_cm-1": "73i 39 45 50 59 80 87 101 117 134 144 167 173 190 209 247 273 281 286 327 331 339 486 495 561 580 581 593 605 621 624 654 688 719 732 743 755 789 798 831 836 847 910 914 950 960 965 998 1007 1016 1019 1031 1047 1050 1152 1209 1210 1223 1279 1334 1352 1355 1360 1373 1374 1384 1417 1428 1430 1443 1456 1471 2787 2898 2924 2944 2970 2984 3002 3063 3074 3092 3104 3114 3119 3133 3429", "structure_Å": "Hf1 0.00 0.00 2.22; C2 0.35 -4.33 3.03; H3 1.08 -3.66 2.54; H4 0.45 -4.17 4.11; H5 0.63 -5.38 2.83; C6 -1.05 -4.01 2.59; C7 -2.14 -4.91 2.61; H8 -2.06 -5.98 2.78; C9 -3.36 -4.16 2.56; H10 -4.37 -4.58 2.67; C11 -3.04 -2.80 2.47; H12 -3.73 -1.96 2.60; C13 -1.59 -2.66 2.46; H14 -1.11 -1.89 3.10; C15 2.47 1.32 4.36; H16 2.98 1.64 3.43; H17 2.72 2.06 5.14; H18 2.90 0.36 4.67; C19 0.99 1.23 4.16; C20 0.12 0.26 4.72; H21 0.43 -0.59 5.32; C22 -1.22 0.58 4.34; H23 -2.11 0.02 4.61; C24 -1.18 1.76 3.55; H25 -2.04 2.27 3.13; C26 0.19 2.15 3.42; H27 0.55 3.07 2.96; N28 1.65 -1.18 2.18; H29 2.30 -1.34 2.95; Hf(s) -2.07 1.02 -0.07; Hf(s) 1.09 1.84 -0.05; Hf(s) -1.31 -2.16 -0.01; Hf(s) 1.88 -1.35 0.12; N(s) -0.07 -0.21 -0.01; Hf(s) -4.34 -2.91 -0.08"}}, "notes": ["Whatever has over nine atoms other than H is in a wider cell than the rest. Each energy is taken against its own cell's clean slab.", "In RPBE the top lies below the reactants or the products, so the barrier is only the rise to the higher of those."], "doubts": ["Some of these results are doubtful; see the notes after them."], "notes_on_the_results": {"doubts": ["Hf(MeCp)2(NH)* has a ring that lies on the slab, and holds its Hf by only one carbon, so it's well on the way to splitting."]}, "run_times": ["a search for a fragment's poses with the learned potential PET-MAD (149 atoms): 1,401 s on 16 vCPUs (Intel Xeon).", "a search for a step's saddles with the learned potential PET-MAD (149 atoms): 3,619 s on 16 vCPUs (AMD EPYC).", "rev-vdW-DF2 search for a saddle and its ends in our DFT code, with the learned potential PET-MAD choosing the steps, 2 runs (149 atoms): 2,329 to 7,677 s each on 16 vCPUs (Intel Xeon).", "rev-vdW-DF2 relaxation of a slab in our DFT code (120 atoms): 125 s on 16 vCPUs (AMD EPYC).", "a run of our DFT code that needed more memory, 6 runs (120 to 149 atoms): 1,107 to 4,754 s each on 16 vCPUs (AMD EPYC, Intel Xeon).", "rev-vdW-DF2 single point on a slab in our DFT code, with a search for lower electronic states, 2 runs (120 to 149 atoms): 928 to 1,319 s each on 32 vCPUs (AMD EPYC, Intel Xeon).", "r²SCAN+rVV10 single point on a slab in our DFT code, with a search for lower electronic states, 2 runs (120 to 149 atoms): 582 to 899 s each on 16 vCPUs (AMD EPYC, Intel Xeon).", "optB88-vdW single point on a slab in our DFT code, with a search for lower electronic states, 2 runs (120 to 149 atoms): 219 to 530 s each on 16 vCPUs (AMD EPYC).", "RPBE single point on a slab in our DFT code, with a search for lower electronic states, 2 runs (120 to 149 atoms): 162 to 189 s each on 16 vCPUs (AMD EPYC, Intel Xeon).", "rev-vdW-DF2 single point on a slab in our DFT code, with a search for lower electronic states (120 atoms): 70 s on 16 vCPUs (AMD EPYC).", "searches for saddles and their ends with a learned potential, and not DFT (149 atoms): 27 s on one shared H100.", "rev-vdW-DF2 force constants of an adsorbate by finite differences in our DFT code, 5 runs (149 atoms): 1,494 to 3,102 s each on 32 vCPUs (AMD EPYC)."]}